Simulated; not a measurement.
{"formula": "CrAl4", "space_group": "I4/m", "property": "altermagnetism and spin splitting", "method": {"name": "r²SCAN", "program": "dft", "known_error": "Its classing of a given order agreed with a second analysis for all 137 antiferromagnets in our tests, so it is as sure as the calculated order and structure."}, "notes": ["The remaining notes are on the crystal's structure and ground state.", "r²SCAN puts the magnetic metals Cr, Fe and Co too low in energy beside many of their compounds, so one that has been made can seem unstable, most of all where that element is among its competing phases.", "r²SCAN can give a metal moments that are too large, or that the real one lacks, and can choose the wrong order."], "structure": {"cell": {"a": 6.296, "c": 3.793}, "sites": [["Cr", "2a", 0, 0, 0], ["Al", "8h", 0.2035, 0.3952, 0]], "relaxed_in": "r²SCAN", "starting_structure": "a calculated one from the Alexandria database"}, "values": {"is_altermagnet": false, "largest_spin_moment_within_a_sphere_μB": 2.77}, "ground_state": {"method": "r²SCAN", "program": "dft", "energy_above_hull_meV_per_atom": 58, "magnetic_order": "antiferromagnetic"}, "notes_on_the_results": {"notes": ["In the calculated order, spins are parallel out to 3.79 Å, and opposed in all of the Cr–Cr pairs at 4.84 Å and in none at 6.30 Å. The real crystal's pattern can be another.", "It isn't an altermagnet, since a translation takes one spin's atoms to the other's, which makes the two spins' bands the same at every k-point. None of the orders that were searched is one."]}}